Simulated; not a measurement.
{"formula": "Pd6SiAs2", "space_group": "P-62m", "property": "electric field gradients and quadrupole couplings", "method": {"name": "r²SCAN", "program": "dft", "known_error": "In our tests on 74 crystals, 83 quadrupole couplings of various elements lay typically 10% from the measured ones, and within 25% four times in five, though small ones can be far off."}, "notes": ["The gradients are for atoms at rest. Vzz is the tensor's principal value of largest size. A coupling is the size of eQVzz/h, for the isotope's tabulated quadrupole moment Q (Stone, IAEA, INDC(NDS)-0833, 2021). A site's number counts its element's sites in the structure's order."], "caution": "Some of these results are doubtful; see the notes after them.", "structure": {"cell": {"a": 6.633, "c": 3.552}, "sites": [["Pd", "3f", 0.3867, 0, 0], ["Pd", "3g", 0.7438, 0, 0.5], ["Si", "1a", 0, 0, 0], ["As", "2d", "1/3", "2/3", 0.5]], "relaxed_in": "r²SCAN", "starting_structure": "a guess, made by putting other elements into another crystal's structure, and relaxing or resizing it with learned potentials"}, "values": {"sites": {"Pd1": {"Vzz_1e21_V_per_m2": null}, "Pd2": {"Vzz_1e21_V_per_m2": null}, "Si": {"Vzz_1e21_V_per_m2": -1.02, "asymmetry": 0.0}, "As": {"Vzz_1e21_V_per_m2": 5.3, "asymmetry": 0.0, "Vzz_axis": "along c", "isotope": "75As", "quadrupole_coupling_size_MHz": 39.8, "highest_NQR_line_MHz": 19.9}}}, "ground_state": {"method": "r²SCAN", "program": "dft", "energy_above_hull_meV_per_atom": 0, "magnetic_order": "none"}, "notes_on_the_results": {"notes": ["In 10²¹ V/m², Vzz comes out as +1.12 (asymmetry 0.51) at Pd1 and −2.71 (asymmetry 0.79) at Pd2. That isn't given as a value, since it's what is left of large parts that cancel, on which our codes have disagreed.", "By Löwdin's projections, As's p orbital along the axis of Vzz holds 1.14 electrons, and the two across it 1.20 each on average. These counts move charge from anions to cations, so they compare only between sites with like neighbours, and to about 0.03 electron. In our tests an imbalance of under 0.2 electron followed the gradient poorly.", "At Si, a coarser mesh of k-points may change the gradient by up to a quarter, or by 0.04 × 10²¹ V/m² where it is small."]}, "run_times": {"this_property": ["r²SCAN single point with electric field gradients (9 atoms, 3,381 k-points): 26 s on 16 vCPUs (AMD EPYC).", "r²SCAN single point with electric field gradients (9 atoms, 1,800 k-points): 51 s on 4 vCPUs (AMD EPYC).", "r²SCAN single point (9 atoms, 896 k-points): 41 s on 4 vCPUs (AMD EPYC).", "Together these used 13 vCPU-minutes."]}}